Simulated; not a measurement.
{"material": "amorphous In₅₂Si₂₈W₂₀ oxide", "nominal_atomic_percent": {"In": 17.69, "O": 65.99, "Si": 9.52, "W": 6.8}, "how_its_cells_were_made": "The learned potential PET-MAD-S 1.6 cooled 6 melts of about 102 atoms (starting temperature 3500 to 4100 K) at 76 to 91 K/ps, with its pressure corrected to DFT's, to 45% of their starting temperature, and then to 300 K in a few ps. VASP, in r²SCAN+rVV10 without spin, then relaxed each glass's atoms and volume at 0 K. Springs kept the hot anions from pairing. So fast a quench leaves more disorder than a real glass has, and the composition may really crystallise or unmix.", "cell": "Number 2 of 5. One cell's values scatter about the glass's.", "atoms_in_the_cell": {"In": 18, "O": 68, "Si": 10, "W": 7}, "structure": {"method": "A learned potential's quench, last relaxed in r²SCAN+rVV10 by our DFT code.", "cubic_cell_side_angstrom": 11.136, "positions_angstrom": {"In": [[2.1, 3.06, 0.26], [9.06, 3.29, 7.31], [3.6, 5.15, 2.84], [9.68, 7.85, 1.85], [9.01, 8.81, 7.19], [11.05, 5.2, 1.21], [9.51, 2.5, 0.96], [1.09, 8.41, 6.95], [10.92, 10.09, 4.57], [6.77, 10.2, 8.67], [10.81, 8.65, 10.18], [0.24, 5.66, 8.77], [2.48, 6.62, 10.96], [5.23, 8.82, 6.07], [5.86, 3.81, 5.67], [5.01, 1.08, 10.65], [7.19, 5.76, 1.1], [3.35, 3.66, 8.64]], "O": [[10.16, 3.82, 2.7], [4.13, 6.88, 1.79], [6.68, 5.41, 7.16], [7.18, 2.3, 6.58], [4.87, 9.03, 8.28], [3.36, 7.69, 6.22], [7.04, 9.64, 6.75], [9.19, 5.38, 8.59], [4.1, 9.75, 4.69], [4.04, 5.61, 7.69], [0.6, 8.06, 4.87], [4.02, 2.88, 10.53], [8.79, 8.8, 0.07], [6.37, 10.23, 10.67], [7.95, 6.87, 2.93], [7.59, 10.32, 1.79], [0.47, 9.15, 1.0], [7.49, 3.42, 8.81], [3.93, 8.26, 10.86], [1.11, 10.79, 3.17], [5.82, 1.55, 1.32], [7.71, 3.61, 1.02], [9.0, 0.11, 4.73], [7.42, 8.88, 4.37], [1.37, 6.29, 7.0], [0.88, 3.25, 4.46], [1.76, 0.94, 0.8], [10.6, 7.81, 8.29], [7.89, 2.02, 3.08], [2.15, 5.03, 9.62], [6.53, 5.66, 10.22], [3.79, 0.61, 2.92], [6.4, 8.02, 0.88], [6.09, 1.07, 8.84], [8.86, 10.36, 8.8], [9.19, 6.12, 0.78], [10.73, 9.86, 6.56], [5.01, 3.06, 7.55], [7.38, 4.84, 4.63], [1.06, 1.72, 6.66], [8.74, 7.14, 5.87], [4.25, 4.99, 5.0], [10.2, 0.69, 1.74], [10.71, 5.53, 4.65], [5.78, 4.64, 2.24], [2.4, 10.0, 7.68], [2.38, 3.95, 6.61], [5.85, 7.08, 5.09], [6.13, 11.07, 3.79], [10.96, 10.77, 10.32], [9.6, 9.45, 3.09], [3.1, 2.02, 5.0], [1.94, 8.21, 9.41], [3.16, 3.1, 2.47], [5.33, 2.63, 3.87], [4.66, 9.54, 2.04], [2.12, 5.08, 1.23], [0.33, 6.66, 10.71], [0.02, 3.43, 0.11], [11.04, 3.73, 7.94], [9.54, 3.28, 5.36], [8.8, 1.25, 10.57], [1.77, 2.24, 9.17], [10.31, 1.39, 8.41], [3.51, 10.88, 10.11], [2.15, 5.99, 4.29], [7.62, 7.65, 8.6], [0.27, 6.85, 2.55]], "Si": [[7.34, 9.38, 0.51], [6.44, 2.44, 8.03], [10.52, 3.93, 4.29], [4.65, 10.46, 3.38], [1.82, 2.76, 5.67], [4.75, 8.19, 1.15], [3.77, 2.08, 3.55], [9.71, 0.39, 9.59], [0.56, 2.23, 8.13], [0.65, 6.63, 4.12]], "W": [[7.88, 10.4, 3.65], [7.46, 5.86, 8.69], [3.29, 9.44, 9.11], [6.57, 2.83, 2.29], [3.09, 5.9, 6.25], [0.57, 10.95, 1.45], [7.52, 6.63, 4.67]]}}, "density": {"method": "The volume that VASP's r²SCAN+rVV10 gave after the learned potential's quench.", "known_error": "It was 4% from the measured density (root mean square) in 45 oxide glasses and dense films.", "g_per_cm3": 5.68}, "thermal_conductivity": {"method": "Calculated by the harmonic theory of Allen and Feldman, in r²SCAN+rVV10 without spin, by our plane-wave PAW DFT code. That relaxed the cell's atoms again at its volume, to 0.003 eV/Å, and found its force constants by perturbation theory, at 500 eV and Γ. They were interpolated to 4×4×4 wavevectors, with the long-ranged forces of the Born charges. A mode's diffusivity sums its couplings to the others by the heat flux, and we gave that sum's delta function a Gaussian's standard deviation of 1.1 meV, which is four spacings of the lower half of the modes. The modes have Bose–Einstein statistics, and the structure is frozen at every temperature. Anharmonicity, the long free paths of sound waves, any electrons' heat and a film's interfaces are left out.", "known_error": "It usually reads low, and it failed its check on films. For about 55 bulk oxide glasses at room temperature, it gave a median 0.8 of the measured value, and 0.65 to 1.1 for eight in ten. About a quarter of those were measured as diffusivities, which we multiplied by our own heat capacities. For 19 oxide and nitride films the median was 0.8 too, but that range was 0.5 to 1.6, and it predicted the changes between one laboratory's films no better than assuming none. In–Zn and In–Ga–Zn oxides read 0.45 to 0.75, and no oxide of Hf or Zr could be checked. Other temperatures are nearly unchecked, and the cold values can be much lower still, as Si₃N₄'s was at 100 K.", "at_300_k_w_per_m_k": 0.574, "along_x_y_and_z_at_300_k_w_per_m_k": [0.58, 0.543, 0.601], "by_temperature_w_per_m_k": {"100 K": 0.333, "150 K": 0.431, "200 K": 0.496, "250 K": 0.541, "300 K": 0.574, "400 K": 0.618, "500 K": 0.644, "600 K": 0.66}}, "dielectric_response": {"method": "Perturbation theory in r²SCAN+rVV10 by our DFT code, on a shifted 2×2×2 mesh, with the ions' part from the harmonic modes at Γ. One soft mode can dominate that part in a cell.", "known_error": "These weren't themselves checked against measurements. In 356 oxide cells both constants were a median 2% above those of a method in VASP, whose static constant erred by about 25% against measured oxides. That one was 1.6 to 1.8 times too high for five of nine films with much La or Zr, and only 0.4 to 0.6 of the four highest measured constants, those of Nb₂O₅, SrTa₂O₆, LaLuO₃ and a bismuth borate.", "electronic_dielectric_constant": 3.53, "static_dielectric_constant": 11.5, "mean_born_charges_e": {"In": 3.35, "O": -1.89, "Si": 3.36, "W": 4.94}}, "notes_on_the_results": {"remarks": ["One melt gave no relaxation. The relaxation stalled."]}, "run_times": ["r²SCAN+rVV10 relaxation, perturbation theory with a field and Allen–Feldman sums in our DFT code (103 atoms): 660 s on 16 vCPUs (AMD EPYC)."]}